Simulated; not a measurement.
{"formula": "Zr3TiCu2", "space_group": "P4/mmm", "property": "plasma frequency and Fermi velocity", "method": {"name": "r²SCAN", "program": "The DFT code and BoltzTraP2 26.3.1", "known_error": "In our tests on 28 metals, its plasma frequencies missed the measured ones by 13% in the median and were mostly too high, most of all in the magnets Fe and FeSn, at 1.7 and 2.6 times the measured."}, "notes": ["BoltzTraP2 interpolated the bands from 180 irreducible k-points. The sums over the Fermi surface are at 300 K, without spin–orbit coupling. The plasma frequency is Drude's, unscreened. All electrons are taken to have one mean free path λ, which isn't calculated. Correlations that make electrons heavier are left out.", "These are the figures of the magnetic order that is given, and can change much with that order.", "The remaining notes are on the crystal's structure and ground state.", "r²SCAN can give a metal moments that are too large, or that the real one lacks, and can choose the wrong order."], "caution": "The crystal's structure or ground state is in some doubt; see the notes after the results.", "structure": {"cell": {"a": 3.189, "c": 10.791}, "sites": [["Zr", "1a", 0, 0, 0], ["Zr", "2g", 0, 0, 0.3161], ["Ti", "1d", 0.5, 0.5, 0.5], ["Cu", "2h", 0.5, 0.5, 0.1595]], "relaxed_in": "r²SCAN", "starting_structure": "a calculated one from the Alexandria database"}, "values": {"plasma_frequency_eV": 3.56, "rms_fermi_velocity_1e5_m_per_s": 2.98, "resistivity_times_mean_free_path_1e-16_ohm_m2": 12.8, "lowest_plasma_frequency_eV": 2.75, "highest_plasma_frequency_eV": 3.9, "resistivity_times_mean_free_path_along_best_axis_1e-16_ohm_m2": 10.7, "resistivity_times_mean_free_path_along_worst_axis_1e-16_ohm_m2": 20.7, "spin_polarisation_of_current_percent": -9}, "ground_state": {"method": "r²SCAN", "program": "dft", "energy_above_hull_meV_per_atom": 68, "magnetic_order": "ferromagnetic", "kind_of_order_is_decided_in_this_method": false}, "notes_on_the_results": {"notes": ["The plasma frequency is 3.90 eV in the ab plane and 2.75 along c, with a root mean square of 3.56.", "The resistivity times λ is 10.7 × 10⁻¹⁶ Ω m² in the ab plane and 20.7 along c, with a harmonic mean of 12.8.", "The mean plasma frequency is 2.40 eV for the majority spin and 2.63 eV for the minority spin, which add in squares. In these sums the two spins have 0.46 and 0.54 states per eV and atom, with root-mean-square velocities of 2.96 and 3.00 × 10⁵ m/s. With one relaxation time, the current's spin polarisation is 9%, in favour of the minority spin.", "The remaining notes are on the crystal's structure and ground state.", "Another structure of this formula, one from the Materials Project in space group P4mm, lies 53 meV per atom below the crystal.", "The magnetic order is undecided, since the lowest states are too close to rank with confidence."]}, "run_times": {"this_property": ["r²SCAN single point with band energies, 3 runs (6 atoms, 968 k-points, spin-polarised): from 14 s (bands at 180 k-points) to 26 s (bands at 72 k-points) on 16 vCPUs, summing to 57 s.", "BoltzTraP2, band interpolation and Boltzmann transport, 2 runs (6 atoms, 12 bands): 5 s (72 irreducible k-points) and 5 s (180 irreducible k-points) on 4 vCPUs (AMD EPYC).", "Together these used 16 vCPU-minutes."]}}